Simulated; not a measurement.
{"formula": "LaCu2Al4Si", "space_group": "P4/nmm", "property": "electric field gradients and quadrupole couplings", "method": {"name": "r²SCAN", "program": "dft", "known_error": "In our tests on 74 crystals, 83 quadrupole couplings of various elements lay typically 10% from the measured ones, and within 25% four times in five, though small ones can be far off."}, "notes": ["The gradients are for atoms at rest. Vzz is the tensor's principal value of largest size. A coupling is the size of eQVzz/h, for the isotope's tabulated quadrupole moment Q (Stone, IAEA, INDC(NDS)-0833, 2021). A site's number counts its element's sites in the structure's order."], "caution": "Some of these results are doubtful; see the notes after them.", "structure": {"origin_choice": 2, "cell": {"a": 5.933, "c": 7.94}, "sites": [["La", "2a", 0.75, 0.25, 0], ["Cu", "2b", 0.75, 0.25, 0.5], ["Cu", "2c", 0.25, 0.25, 0.1502], ["Al", "8j", 0.0065, 0.0065, 0.3274], ["Si", "2c", 0.25, 0.25, 0.8578]], "relaxed_in": "r²SCAN", "starting_structure": "a guess, made by putting other elements into another crystal's structure, and relaxing or resizing it with learned potentials"}, "values": {"sites": {"La": {"Vzz_1e21_V_per_m2": 9.53, "asymmetry": 0.0, "isotope": "139La", "quadrupole_coupling_size_MHz": 47.5, "highest_NQR_line_MHz": 10.2}, "Cu1": {"Vzz_1e21_V_per_m2": 0.83, "asymmetry": 0.0, "Vzz_axis": "along c", "isotope": "63Cu", "quadrupole_coupling_size_MHz": 4.44, "highest_NQR_line_MHz": 2.22}, "Cu2": {"Vzz_1e21_V_per_m2": -0.13, "asymmetry": 0.0, "Vzz_axis": "along c (towards a neighbouring Si)", "isotope": "63Cu", "quadrupole_coupling_size_MHz": 0.679, "highest_NQR_line_MHz": 0.339}, "Al": {"Vzz_1e21_V_per_m2": 1.71, "asymmetry": 0.76, "isotope": "27Al", "quadrupole_coupling_size_MHz": 6.06, "highest_NQR_line_MHz": 1.67}, "Si": {"Vzz_1e21_V_per_m2": -1.36, "asymmetry": 0.0}}}, "ground_state": {"method": "r²SCAN", "program": "dft", "energy_above_hull_meV_per_atom": 0, "magnetic_order": "none"}, "notes_on_the_results": {"notes": ["At Cu2, a coarser mesh of k-points changes the gradient by 24%.", "By Löwdin's projections, Cu1's d orbitals hold 9.67 electrons, and dxy + dx²−y² − (dxz + dyz)/2 − dz² is −0.02, with z along the axis of Vzz; Cu2's d orbitals hold 9.68 electrons, and dxy + dx²−y² − (dxz + dyz)/2 − dz² is +0.02, with z along the axis of Vzz. These counts move charge from anions to cations, so they compare only between sites with like neighbours, and to about 0.03 electron. A positive imbalance makes Vzz more positive, but uneven p orbitals, which aren't counted, often outweigh it.", "At La, Al and Si, a coarser mesh of k-points may change the gradient by up to a quarter, or by 0.04 × 10²¹ V/m² where it is small."]}, "run_times": {"this_property": ["r²SCAN single point with electric field gradients (16 atoms, 648 k-points): 13 s on 16 vCPUs (AMD EPYC).", "r²SCAN single point with electric field gradients (16 atoms, 360 k-points): 28 s on 4 vCPUs (AMD EPYC).", "r²SCAN single point (16 atoms, 360 k-points): 36 s on 4 vCPUs (AMD EPYC).", "Together these used 7.7 vCPU-minutes."]}}